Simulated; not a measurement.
{"formula": "In2Sb3", "space_group": "R-3m", "property": "Bader charges", "method": {"name": "r²SCAN+rVV10, with Bader's analysis of the density", "program": "our DFT code", "known_error": "In our tests on over 100 crystals, our DFT code's and VASP's mean charges of an element differed by 0.01 e in the median, and by about 0.3 e at most, in perchlorates, where our DFT code's match a calculation with all the electrons."}, "notes": ["Sites are numbered by element in the order of the structure's list, and are given only where an element's atoms differ by 0.05 e or more.", "A Bader charge is not an oxidation state: in a salt it's usually smaller, and in an alloy it also counts how the atoms share the space.", "Our own script averages the atoms' charges, and gives any maximum of the density on a bond between two like atoms of a non-metal or metalloid to those atoms.", "Electrons between the atoms, as in an electride, count as an atom's unless the density has a maximum there.", "The values leave out spin–orbit coupling."], "values": {"mean_charges_e": {"In": 0.43, "Sb": -0.28}, "charges_of_unlike_sites_e": {"Sb1": -0.62, "Sb2": -0.12}, "mean_basin_volumes_Å3": {"In": 24.2, "Sb": 31.7}}, "structure": {"cell": {"a": 4.325, "c": 26.559}, "sites": [["In", "6c", 0, 0, 0.3952], ["Sb", "3a", 0, 0, 0], ["Sb", "6c", 0, 0, 0.1972]], "relaxed_in": "r²SCAN+rVV10", "starting_structure": "a calculated one from the Alexandria database"}, "ground_state": {"method": "r²SCAN+rVV10", "program": "our DFT code", "energy_above_hull_meV_per_atom": 108, "magnetic_order": "none"}, "run_times": {"this_property": ["Our DFT code, r²SCAN+rVV10 single point with Bader charges (5 atoms, 722 k-points): 28 s on 4 vCPUs (Intel Xeon)."]}}